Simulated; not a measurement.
{"formula": "BaSc2Te4", "space_group": "Pnma", "property": "point defect", "of": {"defect": "Te vacancy", "site": ["Te", "4c", 0.3781, 0.25, 0.5264]}, "method": {"name": "DD-RSH-CAM supercell at one k-point, with the atoms held where r²SCAN+rVV10 left them after a search in PBEsol, and corrected for its size", "program": "VASP 6.6.1, with our DFT code for the band gap and the permittivities, and pydefect 0.10.1 for the correction", "known_error": "Seven anion vacancies' levels were 0.2 eV from measured ones on average."}, "notes": ["A shallow level's depth isn't the hybrid's own, since the model takes its mass and permittivity from the study in r²SCAN.", "The remaining notes are on the crystal's structure and ground state.", "Without spin–orbit coupling, a narrow gap in r²SCAN+rVV10 of a compound of Sb, Te, Hg or Tl can be too wide as well as too narrow.", "With spin–orbit coupling a gap in r²SCAN+rVV10 is usually too narrow, so it needn't be nearer the real one than the gap without."], "caution": "Some of these results are doubtful; see the notes after them.", "values": {"host_band_gap_eV": 1.16, "stable_charges": [2, 1, 0], "further_charges_may_be_stable": true, "transition_levels": [{"charges": "+2/+1", "above_valence_band_eV": 1.07, "below_conduction_band_eV": 0.09, "kind": "shallow donor"}, {"charges": "+1/0", "above_valence_band_eV": 1.14, "below_conduction_band_eV": 0.02, "kind": "shallow donor"}]}, "structure": {"cell": {"a": 13.349, "b": 4.284, "c": 15.595}, "sites": [["Ba", "4c", 0.2374, 0.25, 0.1718], ["Sc", "4c", 0.0561, 0.25, 0.3904], ["Sc", "4c", 0.0804, 0.25, 0.9035], ["Te", "4c", 0.0882, 0.25, 0.5738], ["Te", "4c", 0.297, 0.25, 0.8502], ["Te", "4c", 0.3781, 0.25, 0.5264], ["Te", "4c", 0.4716, 0.25, 0.2845]], "relaxed_in": "r²SCAN+rVV10", "starting_structure": "a calculated one from the Materials Project"}, "ground_state": {"method": "r²SCAN+rVV10", "program": "our DFT code", "energy_above_hull_meV_per_atom": 0, "magnetic_order": "none"}, "notes_on_the_results": {"notes": ["Charges from +2 to 0 were calculated, in a supercell of 84 atoms whose images lie 12.9 Å apart. There, at one mean-value k-point, away from Γ, VASP relaxed seven defect structures with PBEsol, and then, with r²SCAN+rVV10, the best at each charge that the defect held. A relaxation stops, often at its first step in the second functional, once it is predicted to gain under 4 meV more in the first or 8 meV in the second, and that gain is counted. One that runs out of steps may have up to 50 meV left. The size correction (after Kumagai and Oba) uses a static permittivity of 16 to 20 by axis. Of three sites it is on the one that is lowest at a charge of +2, by 0.11 and 0.24 eV in PBEsol. Its other charges were started only there, and on another site its levels may differ. Of the four sites that Te has, only three were calculated.", "VASP then ran DD-RSH-CAM on two of the defect's structures and on the perfect cell, with the atoms held. Those are the states that were stable in r²SCAN or might become so, and the hybrid hasn't tested any other charge. The valence-band top is the perfect cell's highest level, moved by r²SCAN's step from its k-point to the true top, and the gap of 1.2 eV is DD-RSH-CAM's by our DFT code. These values leave out spin–orbit coupling, which narrows the ground state's gap by 0.22 eV. DD-RSH-CAM's share of exact exchange falls from 100% at short range to 11% at long range, which is the inverse of the crystal's electronic permittivity, and is half way between at 0.4 Å.", "As the Fermi level rises through the gap, the defect's charge goes from +2 to +1, then 0. (+2/+1) is shallow: no deeper state of its electron was found, and a hydrogen-like model with a calculated band mass of 0.5 free-electron masses binds it by roughly 0.085 eV. (+1/0) is shallow: no deeper state of its electron was found, and a hydrogen-like model with a calculated band mass of 0.5 free-electron masses binds it by roughly 0.021 eV. No negative state was found to be stable in the gap.", "Counting from the valence-band top, the study from r²SCAN+rVV10's energies, in HSE06's gap of 1.0 eV, has (+2/+1) shallow, about 0.085 eV from the conduction-band bottom by a hydrogen-like model; (+1/0) shallow, about 0.021 eV from the conduction-band bottom by a hydrogen-like model.", "At a charge of +2, its 3 nearest Sc (at first 2.92 Å away) move about 0.3 Å outwards, and its 2 nearest Ba (at first 3.48 Å away) move about 0.1 Å outwards.", "In DD-RSH-CAM some of the charge is in a band at a charge of +1, so that state is left out.", "No run was made at a negative charge, since the search stops where PBEsol shows no level of the defect's own for more electrons, so such a state isn't ruled out.", "These further numbers aren't settled. A state at a charge of +1 isn't counted, since some of the charge is in a band. If it is counted, then by DD-RSH-CAM's own states, at +2 and +1, (+2/+1) lies 0.01 eV below the conduction-band bottom. The energy of so spread an electron depends on the cell. At its one k-point, the perfect crystal's lowest empty level lies 0.35 eV above the conduction-band bottom, and the electron gains up to 0.14 eV by exchange with itself.", "The remaining notes are on the crystal's structure and ground state.", "The ground state's band edges weren't searched for again with spin–orbit coupling, so its gap with that may be too wide."]}, "run_times": {"this_property": ["Our DFT code, r²SCAN DFPT permittivity and Born charges with their ground state (28 atoms, 60 k-points, further k-points of its own for the field's response): 4.8 min on 16 vCPUs (AMD EPYC).", "Our DFT code, RPA@r²SCAN dielectric matrix at one q-point with its ground state (28 atoms, 2 k-points, 3,720 empty bands, 100 eV screening cutoff): 6.7 min on 16 vCPUs (AMD EPYC).", "Our DFT code, DD-RSH-CAM single point (28 atoms, 10 k-points): 5.1 min on 32 vCPUs (AMD EPYC).", "Our DFT code, DD-RSH-CAM's screened stand-in single point with band energies (28 atoms, 10 k-points, bands at 1 k-point): 4.8 min on 32 vCPUs (AMD EPYC).", "Our DFT code, r²SCAN single point, 2 runs (28 atoms): 23 s (12 k-points) and 91 s (60 k-points) on 4 vCPUs (Intel Xeon).", "Our DFT code, r²SCAN single point with band energies (28 atoms, 24 k-points, bands at 63 k-points): 4 s on one H100 GPU.", "Our DFT code, r²SCAN single point with band energies (28 atoms, 24 k-points, bands at 4 k-points): 67 s on 4 vCPUs (Intel Xeon Platinum 8375C).", "Our DFT code, HSE06 single point with band energies (28 atoms, 10 k-points, bands at 1 k-point): 4.8 min on 32 vCPUs (AMD EPYC).", "Our DFT code, r²SCAN single point with band energies (28 atoms, 24 k-points, bands at 4 k-points): 16 s on 16 vCPUs (AMD EPYC).", "Our DFT code, r²SCAN DFPT Γ-point phonons, permittivity and Born charges with their ground state (28 atoms, 60 k-points, further k-points of its own for the field's response): 9.6 min on 16 vCPUs (AMD EPYC).", "pydefect, finite-size charge corrections, 8 runs: 2 to 4 s each on 4 vCPUs, summing to 19 s.", "Its runs, timed or not, include those on the perfect crystal, and the semilocal search for the defect's structures."]}}